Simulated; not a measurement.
{"formula": "Ti2SnO6", "space_group": "P-31m", "property": "point defect", "of": {"defect": "Ti vacancy"}, "method": {"name": "HSE06 supercell at one k-point, with the atoms held where r²SCAN left them after a search in PBEsol, and corrected for its size, with a higher spin's energy counted from its closed shell's by a second code", "program": "VASP 6.6.1, with our DFT code for the band gap and the permittivities, our DFT code for the energy of a higher spin against its closed shell, and pydefect 0.10.1 for the correction", "known_error": "This sort of defect wasn't checked systematically, but donors' levels deeper than 0.1 eV were 0.3 eV from measured ones on average, and anion vacancies' 0.5 eV. None of those checks against measurement had a state whose energy was counted from its closed shell's by a second code, as one is here."}, "notes": ["Charges from +2 to −4 were calculated, in a supercell of 72 atoms whose images lie 10.0 Å apart. There, at one mean-value k-point, away from Γ, VASP relaxed 42 defect structures with PBEsol, and then, with r²SCAN, the best at each charge that the defect held. A relaxation stops, often at its first step in the second functional, once it is predicted to gain under 4 meV more in the first or 8 meV in the second, and that gain is counted. One that runs out of steps may have up to 50 meV left. The size correction (after Kumagai and Oba) uses a static permittivity of 18 to 58 by axis.", "VASP then ran HSE06 on seven of the defect's structures and on the perfect cell, with the atoms held. Those are the states that were stable in r²SCAN or might become so, and the hybrid hasn't tested any other charge. The valence-band top is the perfect cell's highest level, moved by r²SCAN's step from its k-point to the true top, and the gap of 3.5 eV is HSE06's by our DFT code. These values leave out spin–orbit coupling, which hardly changes the ground state's gap.", "The remaining notes are on the crystal's structure and ground state.", "The gap in r²SCAN is typically 20 to 30% too narrow, by our tests."], "caution": "Some of these results are doubtful; see the notes after them.", "structure": {"cell": {"a": 5.012, "c": 4.449}, "sites": [["Ti", "2c", "1/3", "2/3", 0], ["Sn", "1b", 0, 0, 0.5], ["O", "6k", 0.3435, 0, 0.2356]], "relaxed_in": "r²SCAN", "starting_structure": "a calculated one from the Alexandria database"}, "values": {"host_band_gap_eV": 3.47, "stable_charges": [2, 1, 0, -2, -4], "further_charges_may_be_stable": true, "transition_levels": [{"charges": "+2/+1", "above_valence_band_eV": 0.18, "below_conduction_band_eV": 3.29}, {"charges": "+1/0", "above_valence_band_eV": 1.51, "below_conduction_band_eV": 1.97}, {"charges": "0/-2", "above_valence_band_eV": 1.52, "below_conduction_band_eV": 1.95}, {"charges": "-2/-4", "above_valence_band_eV": 1.75, "below_conduction_band_eV": 1.72}]}, "ground_state": {"method": "r²SCAN", "program": "our DFT code", "energy_above_hull_meV_per_atom": 45, "magnetic_order": "none"}, "notes_on_the_results": {"notes": ["A hybrid can put a charge's structures and spins in another order than r²SCAN does, and tends to favour bonds between anions. So any other one that r²SCAN had relaxed was to be repeated too, if by r²SCAN's differences of energy it would come within 0.2 eV of being stable in HSE06, or within 0.8 eV where it has more such bonds than r²SCAN's choice. None came so near.", "As the Fermi level rises through the gap, the defect's charge goes from +2 to +1, then 0, then −2, then −4. (+2/+1) lies 0.18 eV above the valence-band top and 3.29 eV below the conduction-band bottom. (+1/0) lies 1.51 eV above the valence-band top and 1.97 eV below the conduction-band bottom. (0/−2) lies 1.52 eV above the valence-band top and 1.95 eV below the conduction-band bottom. It takes more than one electron at once, but there the charge −1 lies 0.03 eV higher, so near that a negative U isn't shown. (−2/−4) lies 1.75 eV above the valence-band top and 1.72 eV below the conduction-band bottom. It takes more than one electron at once (negative U), and there the charge −3 lies 0.42 eV higher.", "At a charge of −4, its 6 nearest O (at first 1.95 Å away) move about 0.1 Å outwards. At a charge of −2, its 6 nearest O (at first 1.95 Å away) move by up to 0.2 Å outwards and 0.2 Å inwards, and two O have formed a bond of 1.48 Å. At a charge of 0, one O atom nearby moves 1.7 Å, into the empty site, and then has 2 O at 1.43 to 1.51 Å. At a charge of +1, with one unpaired electron and 91% of the atoms' spin on three O, one O atom nearby moves 1.7 Å, and then has 2 O at 1.35 Å. At a charge of +2, with two unpaired electrons and 65% of the atoms' spin on two O, one O atom nearby moves 2.0 Å, into the empty site, and then has 2 O at 1.38 Å.", "Where a closed shell's last filled and first empty orbitals lay close in energy and were at least partly localised, our DFT code relaxed it in r²SCAN both without spin and as a triplet. For the charge of +2, where they lay 0.39 eV apart, the triplet was then relaxed in VASP too, and there it lies 0.24 eV lower than the closed shell, and so takes its place. Our DFT code then ran HSE06 on both spins, each held at its own structure in r²SCAN. The higher spin's energy is VASP's for the closed shell plus our DFT code's difference, and its atoms' spins are our DFT code's, by Hirshfeld's partition. In HSE06 the triplet at +2 is 0.69 eV lower than the closed shell, and takes its place. No state with opposed spins and no net moment was sought.", "At a charge of +2, HSE06 leaves a force of 1.6 eV/Å, net of any in the perfect cell, on an atom, so that state might gain up to some tenths of an eV by relaxing.", "At a charge of −2 or above, the vacancy's holes can bond the anions around it in many ways. So further starting structures brought those anions together, or moved one towards the empty site. The most promising new structures, if any, were also relaxed in r²SCAN, and count where it finds them clearly lower. A still lower one isn't ruled out. That near the valence-band top, and at so high a charge, (+2/+1) may not lie in the gap at all, given the error of the correction for the cell's size.", "Each charge's spin was chosen at a k-point that splits degenerate levels, and in PBEsol unless another came close there or a triplet was run as above, so a higher one may be the true one. Only the nearest neighbours are listed, so longer bonds may be left out.", "In the study in r²SCAN, the last hole at a charge of +2 is bound hardly more deeply, if at all, than one that traps itself in the perfect crystal, which gains 0.49 eV with its self-interaction avoided. So it may belong or pass to the host, and that charge may not be stable. In such a compound of Ti, HSE06's gap may be too wide as well as too narrow, and the levels' depths err with it."]}, "run_times": {"this_property": ["Our DFT code, r²SCAN single point (9 atoms, 5×5×5 k-mesh): 5 s on 4 vCPUs (Intel Xeon 6975P-C).", "Our DFT code, HSE06 single point with band energies (9 atoms, 5×5×5 k-mesh, bands at 5 k-points): 22 s on 16 vCPUs (AMD EPYC).", "Our DFT code, r²SCAN single point with band energies (9 atoms, 252 k-points, bands at 4 k-points): 5 s on 4 vCPUs (Intel Xeon 6975P-C).", "Our DFT code, r²SCAN DFPT Γ-point phonons, permittivity and Born charges with their ground state (9 atoms, 150 k-points, further k-points of its own for the field's response): 42 s on 4 vCPUs (Intel Xeon 6975P-C).", "pydefect, finite-size charge corrections, 45 runs: 2 to 4 s each on 4 vCPUs, summing to 2.0 min.", "Our DFT code, r²SCAN relaxation of a supercell's atoms, to compare its spins, 2 runs (71 atoms, 1 k-point): 93 s (4 steps) and 9.6 min (spin-polarised, 10 steps) on 4 vCPUs (Intel Xeon).", "Our DFT code, HSE06 single point of a supercell, to compare its spins, 2 runs (71 atoms, 1 k-point): 76 s and 3.8 min (spin-polarised) on 4 vCPUs (Intel Xeon).", "Its runs, timed or not, include those on the perfect crystal, and the semilocal search for the defect's structures."]}}